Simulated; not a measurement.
{"formula": "MnGeO3", "space_group": "Pbca", "property": "sound speeds, the Debye temperature, and rough estimates of the thermal conductivity", "method": {"name": "Christoffel's equation for sound, starting from the crystal as relaxed in r²SCAN+U (U = 1.7 eV on Mn)", "program": "dft", "run_in": "r²SCAN+U", "by_quantity": ["Debye temperature, longitudinal speed of sound, transverse speed of sound: r²SCAN+U, from the elastic constants"], "in_general": "The elastic constants, from strained cells in the ground state's own method, give the speeds and the Debye temperature. Cahill's model gives the conductivity of a glass, and Slack's formula a rough one for the crystal, with no scattering calculated and the anharmonicity guessed from Poisson's ratio. In our test on 51 measured crystals, with r²SCAN's elastic constants, Slack's was typically off by a factor of 2.6, either way. The ground state's own program gives the stresses. Our own scripts fit the elastic constants to them, and apply the published formulas."}, "values": {"longitudinal_sound_speed_of_a_polycrystal_in_km/s": 5.87, "shear_sound_speed_of_a_polycrystal_in_km/s": 3.1, "Debye_mean_of_the_sound_speeds_in_km/s": 3.46, "highest_sound_speed_in_any_direction_in_km/s": 6.12, "lowest_sound_speed_in_any_direction_in_km/s": 2.71, "acoustic_impedance_of_a_polycrystal_in_MRayl": 27.9, "Debye_temperature_from_the_elastic_constants_in_K": 446, "least_lattice_thermal_conductivity_at_300_K_by_Cahill's_model_in_W/(m_K)": 1.08, "lattice_thermal_conductivity_at_300_K_by_Slack's_formula_in_W/(m_K)": 1.2}, "structure": {"cell": {"a": 5.48, "b": 19.335, "c": 9.27}, "sites": [["Mn", "8c", 0.1403, 0.1235, 0.1537], ["Mn", "8c", 0.1498, 0.1225, 0.517], ["Ge", "8c", 0.0353, 0.7295, 0.6571], ["Ge", "8c", 0.2018, 0.0273, 0.8371], ["O", "8c", 0.023, 0.6808, 0.1602], ["O", "8c", 0.0443, 0.6902, 0.4903], ["O", "8c", 0.1103, 0.5548, 0.6872], ["O", "8c", 0.1778, 0.5685, 0.9849], ["O", "8c", 0.1825, 0.1941, 0.723], ["O", "8c", 0.1968, 0.5629, 0.3395]], "relaxed_in": "r²SCAN+U (U = 1.7 eV on Mn)", "starting_structure": "a calculated one from the Materials Project"}, "notes_on_the_results": {"notes": ["Sound, from the elastic constants by the DFT code's r²SCAN+U: in a polycrystal 5.87 km/s lengthwise and 3.10 in shear, from a bulk modulus of 103 GPa, a shear modulus of 45.6 GPa and a density of 4.75 g/cm³. Its acoustic impedance is 27.9 MRayl.", "The three waves' speeds in km/s are 6.05, 3.19 and 3.16 along a; 6.12, 3.23 and 3.16 along b; 5.26, 3.23 and 3.19 along c. Over all directions they range from 2.71 to 6.12.", "Debye temperature: 446 K, from a mean speed of 3.46 km/s, which is over the single crystal's directions and weights the slowest waves most.", "Cahill's model gives 1.08 W/(m K) at 300 K for the conductivity that its lattice would have as a glass, which is roughly the least that it could have.", "Slack's formula gives 1.2 W/(m K) at 300 K, for 80 atoms in the primitive cell and a Grüneisen parameter of 1.82, which is only guessed from Poisson's ratio, 0.31. No scattering of phonons was calculated."]}, "run_times": {"this_calculation": ["r²SCAN+U relaxation in a fixed cell for the elastic constants, 7 runs (80 atoms, 24 k-points, spin-polarised): from 3.7 min (1 step) to 15 min (5 steps) on 16 vCPUs, summing to 59 min."]}}